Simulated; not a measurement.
{"formula": "SrMnPtO6", "space_group": "P312", "property": "effective masses", "method": {"name": "r²SCAN without spin–orbit coupling or phonons, as the bare bands' conductivity masses, averaged over each edge's carriers at 300 K", "program": "The DFT code and BoltzTraP2 26.3.1", "known_error": "We have no test on magnets or on bands as narrow as its holes', whose masses depend strongly on the functional, and whose real carriers often hop as small polarons."}, "notes": ["A carrier's mass is the harmonic mean over directions.", "The distance to the next band is the least at one k-point, among the states within 0.1 eV of the edge.", "The moments are held in their order, which a real crystal may have lost at 300 K. Another order, even of nearly the same energy, can halve or double a heavy mass.", "Values are capped at 50 mₑ. A heavier mass is only rough, and the interpolation's noise can make it far too light.", "The remaining notes are on the crystal's structure and ground state.", "With spin–orbit coupling a gap in r²SCAN is usually too narrow, so it needn't be nearer the real one than the gap without.", "The magnetic orders were compared without spin–orbit coupling, which is strong on Pt, and can change which is lowest.", "r²SCAN can choose the wrong magnetic order, or give one to a crystal that really has none."], "caution": "Some of these results are doubtful; see the notes after them.", "structure": {"cell": {"a": 5.086, "c": 5.348}, "sites": [["Sr", "1a", 0, 0, 0], ["Mn", "1d", "1/3", "2/3", 0.5], ["Pt", "1f", "2/3", "1/3", 0.5], ["O", "6l", 0.0113, 0.3863, 0.6979]], "relaxed_in": "r²SCAN", "starting_structure": "a calculated one from the Alexandria database"}, "values": {"electron_mass_mₑ": 2.9, "electron_masses_by_direction_mₑ": {"in the ab plane": 2.0, "along c": "over 50"}, "electron_density_of_states_mass_mₑ": 5.1, "effective_density_of_conduction_states_at_300_K_per_cm3": 2.9e+20, "distance_to_the_next_conduction_band_of_its_spin_eV": 0.0, "hole_mass_mₑ": 11, "hole_masses_by_direction_mₑ": {"in the ab plane": 8.9, "along c": 19}, "hole_density_of_states_mass_mₑ": 12, "effective_density_of_valence_states_at_300_K_per_cm3": 1e+21, "distance_to_the_next_valence_band_of_its_spin_eV": 0.13}, "ground_state": {"method": "r²SCAN", "program": "dft", "energy_above_hull_meV_per_atom": 74, "magnetic_order": "antiferromagnetic"}, "notes_on_the_results": {"notes": ["Spin–orbit coupling, which is left out, takes much of r²SCAN's gap, so the real masses may be far from these, and even several times lighter.", "Electrons: 1.97 mₑ in the ab plane and 120 along c, with a harmonic mean of 2.93. Their density-of-states mass, with all bands and valleys, is 5.07 mₑ. Two bands of one spin meet at the edge.", "The gap of these bands, 0.25 eV, is well under HSE06's, 1.13, but HSE06 can overstate the gaps of such compounds, so either may be the nearer.", "The real crystal may be a metal, without these band edges.", "The magnetic cell is twice as large as the crystal's primitive cell. That folds the bands, so the next band can be the same one, brought from another wavevector.", "The remaining notes are on the crystal's structure and ground state.", "Against the structure on which the magnetic orders were first compared, the lowest one's relaxation strains the crystal by up to 1.9% and shifts atoms by up to 0.08 Å.", "Without a U, the gap in r²SCAN of a compound with moments on an open d shell can be several times too narrow."]}, "run_times": {"this_property": ["r²SCAN single point with band energies, 6 runs (18 atoms, 500 k-points, spin-polarised): from 19 s (bands at 1 k-point) to 76 s (bands at 320 k-points) on 16 vCPUs (AMD EPYC), summing to 4.0 min.", "BoltzTraP2, band interpolation and Boltzmann transport (18 atoms, 12 bands, 166 irreducible k-points): 7 s on 4 vCPUs (AMD EPYC).", "Together these used 64 vCPU-minutes."]}}